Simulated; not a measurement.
{"formula": "VF4", "space_group": "C2/m", "property": "refractive index and optical absorption", "method": {"name": "r²SCAN+U+rVV10 by independent particles, moved to HSE06's gap, without excitons, local fields, phonons or spin–orbit coupling", "program": "dft", "known_error": "We have no test on magnets, and in our tests on 54 other crystals with direct gaps over 1.2 eV, it missed the refractive index measured below the gap by 3% on average."}, "notes": ["In a magnet one shift for all transitions is crude, and those within an ion's own shell, which colour many such crystals, are missing. Local fields would lower the index and the absorption most for light polarised perpendicular to its chains.", "The onsets share the error of HSE06's gap. In our tests on 44 magnetic insulators of 3d metals, HSE06 missed the measured gap, mostly an edge of absorption, by 0.7 eV on average, and was usually too wide.", "Coordinates of k are in the reciprocal axes of the conventional cell.", "The remaining notes are on the crystal's structure and ground state.", "In our tests on five chlorides and bromides, the gap in r²SCAN with a U was up to 1.5 eV too narrow. We have tested no fluoride, whose gap may be several eV too narrow.", "r²SCAN+U+rVV10 can choose the wrong magnetic order, or give one to a crystal that really has none.", "A U can give moments to a compound with one d electron that really has none, as it does the metal SrVO₃, and VO₂, whose ions really pair."], "caution": "Some of these results are doubtful; see the notes after them.", "values": {"refractive_index_at_long_wavelengths": 1.67, "electronic_permittivity": 2.79, "refractive_index_at_589_nm": 1.7, "refractive_index_at_589_nm_by_polarisation": {"at 10° from a": 1.52, "along b": 1.65, "nearly perpendicular to the ab plane": 1.91}, "birefringence_at_long_wavelengths": 0.363, "birefringence_at_589_nm": 0.392, "abbe_number": 37, "onset_of_direct_absorption_at_1_per_μm_eV": 6.16, "onset_above_band_gap_eV": 2.09, "onset_of_direct_absorption_at_10_per_μm_eV": 6.23, "direct_absorption_at_589_nm_per_μm": 0, "efficiency_of_an_ideal_solar_cell_0.5_μm_thick_by_direct_absorption_percent": 0.0}, "structure": {"cell": {"a": 9.806, "b": 3.018, "c": 4.617, "beta": 116.52}, "sites": [["V", "2a", 0, 0, 0], ["F", "4i", 0.1173, 0, 0.4125], ["F", "4i", 0.3882, 0, 0.051]], "relaxed_in": "r²SCAN+U+rVV10 (U = 1 eV on V)", "starting_structure": "a calculated one from the Materials Project"}, "ground_state": {"method": "r²SCAN+U+rVV10", "program": "dft", "energy_above_hull_meV_per_atom": 52, "magnetic_order": "ferromagnetic", "kind_of_order_is_decided_in_this_method": false}, "notes_on_the_results": {"notes": ["Every transition is moved up by 1.91 eV, which makes the least direct gap 4.17 eV, as in HSE06. The band gap in HSE06 is 4.07 eV, and without phonons nothing is absorbed between the two.", "The transition across r²SCAN+U+rVV10's least direct gap, at a point near k = (0.52, 0.19, −0.52), is forbidden or nearly so: its Kane energy 2|p|²/m is under 0.01 eV. No transition at that point up to 3.0 eV higher has a mean Kane energy of 1 eV.", "Direct absorption that is under 1 per μm, but can still matter in a thick piece, begins at the least direct gap of 4.17 eV.", "Some polarisation reaches 1 per μm at 4.18 eV, but from 4.23 to 6.14 eV none does, and only at 6.17 eV do they all. The first polarisation lies perpendicular to the ab plane and the last at 22° from c, 49° apart. In between, the strongest absorption falls back to 0.00 per μm, at 4.92 eV.", "Up to 11 eV, the mean ε₂, smoothed by 0.1 eV, has 5 peaks, of which the lowest in energy and the most prominent are 4.2 at 6.5 eV, 4.6 at 7.3 eV, 3.9 at 10.0 eV and 5.1 at 10.8 eV.", "A weaker band lies below the main absorption, and the onset at 1 per μm may be either's.", "The remaining notes are on the crystal's structure and ground state.", "The crystal's relaxation began in space group Pc with 10 atoms in the primitive cell, and ended within 0.03 Å of the higher symmetry of space group C2/m.", "The crystal lies 52 meV per atom above another structure of this formula, a measured one (COD 1539645) in space group P2_1/c.", "The magnetic order is undecided, since the lowest states are too close to rank with confidence."]}, "run_times": {"this_property": ["HSE06 single point with band energies (5 atoms, 135 k-points, bands at 8 k-points, spin-polarised): 9 s on 16 vCPUs (AMD EPYC).", "r²SCAN+U+rVV10 single point with independent-particle optics (5 atoms, 640 k-points, 41 bands, k·p interpolation between the k-points, spin-polarised): 65 s on 4 vCPUs (Intel Xeon).", "r²SCAN+U+rVV10 single point with independent-particle optics (5 atoms, 640 k-points, 1 k-point for the optics, 13 empty bands, spin-polarised): 66 s on 4 vCPUs (Intel Xeon).", "Together these used 11 vCPU-minutes."]}}